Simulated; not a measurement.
{"formula": "C10H12N2O6S2", "space_group": "P2_1/c", "property": "orbital make-up of the electronic states", "method": {"name": "r²SCAN+rVV10, with Löwdin's projections of the states", "program": "our DFT code", "known_error": "In our tests on 61 crystals, our DFT code and VASP agreed within 0.05 eV on a centre and 1 point on a share nine times in ten, but another choice of orbitals often changes a share by 10 to 60% of itself, and typically moves a centre by 0.1 eV, or by 0.3 for an early metal's d and 0.7 for a metal's p."}, "notes": ["Our DFT code projects the states on free atoms' orbitals, made orthogonal by Löwdin's method, and our own script averages over energy, so counts and shares are approximate.", "A shell's centre is the mean energy of the middle 80% of its filled states, over all its element's atoms, and its marks are the means around their 10% and 90% points. Its count includes its share of the bonds, so a formally empty shell has one too.", "Energies are from the valence-band top, and states are counted down to −12 eV. A shell may have gaps between its marks, so its centre is a mean and needn't be a level. Weight in a distant band can pull a mark far out, and the centre too.", "The shares of the highest filled and the lowest empty state are means over any states that are degenerate with them. Those within 0.3 eV can differ, since a flatter band nearby can outweigh that state.", "The rest of the states lies in shells that aren't named, such as most elements' outer s, or in no orbital, as between the atoms.", "The remaining notes are on the crystal's structure and ground state.", "In a crystal of molecules, the gap in r²SCAN+rVV10 was typically 35 to 45% narrower than by G₀W₀ in our tests."], "caution": "Some of these results are doubtful; see the notes after them.", "structure": {"cell": {"a": 10.798, "b": 7.499, "c": 7.164, "beta": 93.81}, "sites": [["C", "4e", -0.008, 0.1178, 0.3282], ["C", "4e", 0.0632, 0.0151, 0.0343], ["C", "4e", 0.0874, 0.0825, 0.2173], ["C", "4e", 0.1318, 0.5875, 0.2357], ["C", "4e", 0.1588, 0.5227, 0.4127], ["H", "4e", 0.0118, 0.1675, 0.4683], ["H", "4e", 0.1819, 0.1086, 0.2702], ["H", "4e", 0.2059, 0.6171, 0.1463], ["H", "4e", 0.4217, 0.6216, 0.0909], ["H", "4e", 0.4219, 0.5872, 0.8525], ["H", "4e", 0.4515, 0.1804, 0.5263], ["O", "4e", 0.3292, 0.1991, 0.0399], ["O", "4e", 0.3404, 0.6093, 0.6488], ["O", "4e", 0.3907, 0.5394, 0.332], ["N", "4e", 0.4748, 0.5876, 0.9815], ["S", "4e", 0.3173, 0.0103, 0.9871]], "relaxed_in": "r²SCAN+rVV10", "starting_structure": "a measured one from the Crystallography Open Database"}, "values": {"filled_shells": {"C 2p": {"electrons_per_atom": 2.9, "centre_eV": -4.78, "lower_mark_eV": -9.8, "upper_mark_eV": -1.0}, "H 1s": {"electrons_per_atom": 0.6, "centre_eV": -7.06, "lower_mark_eV": -10.7, "upper_mark_eV": -3.5}, "O 2p": {"electrons_per_atom": 4.9, "centre_eV": -3.55, "lower_mark_eV": -7.5, "upper_mark_eV": -1.4}, "N 2p": {"electrons_per_atom": 3.8, "centre_eV": -8.68, "lower_mark_eV": -10.6, "upper_mark_eV": -5.2}, "S 3p": {"electrons_per_atom": 1.5, "centre_eV": -7.16, "lower_mark_eV": -10.8, "upper_mark_eV": -4.8}}, "shares_within_0.3_eV_of_the_valence_band_top_percent": {"C 2p": 91, "O 2p": 8, "the rest": 1}, "shares_within_0.3_eV_of_the_conduction_band_bottom_percent": {"C 2p": 91, "O 2p": 3, "S 3p": 1, "the rest": 4}, "shares_of_the_highest_filled_state_percent": {"C 2p": 92, "O 2p": 7, "the rest": 1}, "shares_of_the_lowest_empty_state_percent": {"C 2p": 92, "O 2p": 3, "S 3p": 1, "the rest": 4}}, "ground_state": {"method": "r²SCAN+rVV10", "program": "our DFT code", "energy_above_hull_meV_per_atom": 211, "magnetic_order": "none"}, "notes_on_the_results": {"notes": ["What a shell has below the lowest energy that is counted, as in the 2s bands of N, O and F, is left out, so its count can be short. That limit may run through a band here, so the marks and centres of H 1s, N 2p and S 3p may depend on it."]}, "run_times": {"this_property": ["Our DFT code, r²SCAN+rVV10 single point with density of states (64 atoms, 48 k-points, 384-point k-mesh for the density of states): 85 s on 16 vCPUs (AMD EPYC)."]}}